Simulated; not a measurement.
{"formula": "Co2VGa", "space_group": "Fm-3m", "property": "relaxed structure and ground state", "method": {"name": "r²SCANh", "program": "dft", "in_general": "The crystal is relaxed with density functional theory in a plane-wave PAW code, using r²SCANh, a hybrid of r²SCAN with a tenth of exact exchange, with spin. DFT starts from a learned potential's guess (PET-MAD or PET-OMat) where that lies near the starting structure, and from the starting structure too where the guess goes far. A few collinear magnetic orders are tried wherever a moment survives, and the relaxation keeps the starting symmetry unless such an order lowers it. All this is at 0 K, for perfectly ordered crystals, without zero-point energy, spin–orbit coupling, a Hubbard U or long-range dispersion forces. Here r²SCAN relaxes each crystal first and searches its magnetic orders. r²SCANh then relaxes it again on a coarser k-mesh, and its energy is corrected to the usual mesh by the change that r²SCAN shows between the two. That leaves an error of about 2 meV per atom in an insulator, and up to 20 in a metal. Where both functionals give a crystal no moments and a gap of over 0.15 eV, and r²SCAN shows that the coarser mesh displaces its structure, that is corrected in the same way.", "caveats": ["In a magnetic alloy or element, r²SCANh has several states of the d orbitals, and one of lower symmetry may lie below this one. In our tests in HSE06 one did in four of eight such metals, by 0.04 to 0.21 eV per atom. Opposed spins can themselves lower the symmetry and reach such a state, so the difference between the two orders may be off by as much.", "The hcp Co that was compared keeps the crystal's symmetry. In our tests in HSE06, a state of its d orbitals with lower symmetry lay up to 0.11 eV per atom below that, though still above fcc Co."]}, "notes": ["In a magnetic alloy or element, r²SCANh has several states of the d orbitals, and one of lower symmetry may lie below this one. In our tests in HSE06 one did in four of eight such metals, by 0.04 to 0.21 eV per atom. Opposed spins can themselves lower the symmetry and reach such a state, so the difference between the two orders may be off by as much.", "r²SCANh began from r²SCAN's result, and ran on a coarser k-mesh. Its energy is corrected to the usual mesh by the change that r²SCAN shows between the two, which in a metal leaves it uncertain by 5 to 20 meV per atom.", "The hcp Co that was compared keeps the crystal's symmetry. In our tests in HSE06, a state of its d orbitals with lower symmetry lay up to 0.11 eV per atom below that, though still above fcc Co."], "structure": {"cell": {"a": 5.725}, "sites": [["Co", "8c", 0.25, 0.25, 0.25], ["V", "4a", 0, 0, 0], ["Ga", "4b", 0.5, 0.5, 0.5]], "relaxed_in": "r²SCANh", "starting_structure": "a measured one from the Crystallography Open Database", "before_relaxation": {"space_group": "Fm-3m", "cell": {"a": 5.782}, "sites": [["Co", "8c", 0.25, 0.25, 0.25], ["V", "4a", 0, 0, 0], ["Ga", "4b", 0.5, 0.5, 0.5]]}}, "values": {"volume_Å3_per_atom": 11.73, "density_g_per_cm3": 8.44, "band_gap_eV": 0.0, "magnetic_order": "ferrimagnetic", "net_spin_moment_μB_per_formula_unit": 2.0, "largest_atomic_spin_moment_μB": 1.35}, "measured": ["Measured at an unlisted temperature: a = 5.782 Å (Dopovidi Akademii Nauk Ukrains'koi RSR, page 1329, 1962; COD 1524871). The relaxed volume is 2.9% smaller."], "notes_on_the_results": {"notes": ["Relaxed Co₂VGa: space group Fm-3m, 4 atoms in the primitive cell, 11.73 Å³ per atom, 8.44 g/cm³", "Neighbours: Co has 4 V at 2.48 Å, 4 Ga at 2.48 Å and 6 Co at 2.86 Å. V has 8 Co at 2.48 Å and 6 Ga at 2.86 Å. Ga has 8 Co at 2.48 Å and 6 V at 2.86 Å.", "Formation energy: −0.313 eV per atom, from ferromagnetic fcc Co (space group Fm-3m; r²SCANh puts this form 136 meV per atom lower than hcp Co), bcc V (space group Im-3m) and α-Ga (space group Cmce).", "Magnetism: ferrimagnetic, with a net moment of 2.00 μB per formula unit (μ₀M = 0.497 T). The moments within atomic spheres, whose radii are about 0.4 of each atom's shortest bond and so grow with it, are Co 1.35, V −0.36 μB. r²SCAN searched the magnetic orders from eight collinear starts, and its best whose large Co spins aren't parallel was then relaxed in r²SCANh too. In r²SCANh that lies 43 meV per Co above the ferrimagnet that is given here, give or take 40 on these k-meshes. In r²SCAN itself, the best order with opposed spins lies 94 meV per Co above parallel spins.", "r²SCAN had relaxed the crystal to 11.69 Å³ per atom.", "Band gap (r²SCANh): none, so it is a metal."]}, "run_times": {"this_calculation": ["r²SCAN single point, 15 runs: from 5 s (4 atoms, 6×6×6 k-mesh, spin-polarised) to 72 s (8 atoms, 864 k-points, spin-polarised) on 4 vCPUs (Intel Xeon), summing to 4.8 min.", "r²SCAN single point (16 atoms, 432 k-points, spin-polarised): 21 s on 16 vCPUs (Intel Xeon).", "r²SCAN relaxation (4 atoms, 9×9×9 k-mesh, spin-polarised, 5 steps): 13 s on 4 vCPUs (Intel Xeon).", "r²SCAN relaxation, 6 runs (spin-polarised): from 9 s (4 atoms, 17×17×17 k-mesh, 4 steps) to 29 s (16 atoms, 432 k-points, 5 steps) on 16 vCPUs, summing to 1.7 min.", "r²SCAN single point (4 atoms, 9×9×9 k-mesh, spin-polarised, light settings): 11 s on 4 vCPUs (Intel Xeon).", "r²SCANh single point, 6 runs (spin-polarised): from 52 s (4 atoms, 8×8×8 k-mesh) to 3.5 min (8 atoms, 256 k-points) on 16 vCPUs, summing to 11 min.", "r²SCANh relaxation, 2 runs (spin-polarised, 4 steps): 4.5 min (4 atoms, 8×8×8 k-mesh) and 9.9 min (8 atoms, 256 k-points) on 16 vCPUs (Intel Xeon).", "Together these used 7.8 vCPU-hours."]}}